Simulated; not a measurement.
{"formula": "Ba3Fe2O5Br2", "space_group": "I2_13", "property": "magnetocrystalline anisotropy and orbital moments", "method": {"name": "r²SCAN with spin–orbit coupling, by second variation with a local stand-in for r²SCAN's exchange–correlation kernel in the spins' response", "program": "dft", "known_error": "We haven't tested its orbital moments against measurements."}, "notes": ["The crystal and its order are cubic, so to second order in the coupling no direction is favoured. The fourth-order constant that is left isn't calculated.", "Orbital moments are means over a site's atoms, within atomic spheres, in second variation, and positive where parallel to the atom's spin.", "The finest k-mesh has 27 points, with 530 empty bands and a smearing of 0.05 eV.", "An element's sites are numbered as they come in the structure.", "The remaining notes are on the crystal's structure and ground state.", "In our tests on oxides, the gap in r²SCAN with a U missed measured ones by 0.5 eV on average, and was about as often too wide as too narrow.", "r²SCAN+U can choose the wrong magnetic order, or give one to a crystal that really has none."], "values": {"anisotropy_constant_MJ_per_m3": null, "orbital_moments_μB": {"spins along a": {"Fe": 0.013}}}, "structure": {"cell": {"a": 10.095}, "sites": [["Ba", "12b", 0.4039, 0, 0.25], ["Fe", "8a", 0.095, 0.095, 0.095], ["O", "8a", 0.4896, 0.4896, 0.4896], ["O", "12b", 0.1367, 0, 0.25], ["Br", "8a", 0.3087, 0.3087, 0.3087]], "relaxed_in": "r²SCAN+U (U = 2.5 eV on Fe)", "starting_structure": "a measured one from the Crystallography Open Database"}, "ground_state": {"method": "r²SCAN+U", "program": "dft", "energy_above_hull_meV_per_atom": 0, "magnetic_order": "antiferromagnetic"}, "notes_on_the_results": {"notes": ["In the calculated order, spins are opposed in all of the Fe–Fe pairs at 3.67 Å. The real crystal's pattern can be another.", "Spin–orbit coupling is added to the collinear state by second variation. In r²SCAN the spin moments within atomic spheres are Fe ±3.52, O1 ±0.23 μB. This calculation leaves out the U, so its moments and gap differ from the ground state's. Without spin–orbit coupling, and on a rough k-mesh, the gap is about 2.5 eV."]}, "run_times": {"this_property": ["r²SCAN single point with force-theorem magnetic anisotropy (48 atoms, 3×3×3 k-mesh, spin-polarised): 7.7 min on 16 vCPUs (AMD EPYC)."]}}